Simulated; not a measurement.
{"formula": "Sc2MgIr3", "space_group": "Cmmm", "property": "relaxed structure and formation energy", "method": {"name": "r²SCAN", "program": "our DFT code", "known_error": "On alloys and other crystals with few anions or none in our tests, it missed measured formation enthalpies by 0.05 eV per atom and volumes by 1.5% on average. Its competing phases and elements may have used one too. Put on one zero, their energies agreed within 0.13 meV per atom in nine of ten, but about one magnetic run in fifty ended in another state."}, "notes": ["A learned potential took the relaxation's first steps, and DFT finished it. No distortion of lower symmetry was looked for, except any that an order of spins or orbitals brings, so the crystal may be unstable against one.", "The values with spin–orbit coupling rest on a further run, with no atom moved. All the others leave it out. In our tests on six compounds, our DFT code and VASP differed by 0.01 eV per atom on average in the coupling's effect on the formation energy.", "The hull is built from a list of measured and predicted phases of these elements, in the same method. Most of those were relaxed by a learned potential and then loosely by DFT, which in a few left the potential's cell as it was.", "In our tests the cohesive energies of 22 transition metals missed by 0.4 eV per atom on average, and a compound carries its elements' errors in proportion.", "The states at the Fermi level are averaged over about 0.1 eV.", "A label such as Ir1 counts that element's sites, in the structure's order.", "The formation energy is relative to hcp Sc (ferromagnetic in r²SCAN, unlike the real metal; the moments lower it by about 40 meV per atom), hcp Mg and fcc Ir.", "Our list of phases has no other structure of this formula, so none was compared."], "structure": {"cell": {"a": 4.469, "b": 13.38, "c": 3.198}, "sites": [["Sc", "4i", 0, 0.3365, 0], ["Mg", "2a", 0, 0, 0], ["Ir", "2c", 0.5, 0, 0.5], ["Ir", "4j", 0, 0.167, 0.5]], "relaxed_in": "r²SCAN", "before_relaxation": {"source": "a calculated one from the Alexandria database", "space_group": "Cmmm", "cell": {"a": 4.511, "b": 13.529, "c": 3.196}, "sites": [["Sc", "4i", 0, 0.3363, 0], ["Mg", "2a", 0, 0, 0], ["Ir", "2c", 0.5, 0, 0.5], ["Ir", "4j", 0, 0.1671, 0.5]]}}, "values": {"formation_energy_eV_per_atom": -0.898, "energy_above_hull_meV_per_atom": 0, "cohesive_energy_eV_per_atom": 6.09, "band_gap_eV": 0.0, "states_at_fermi_level_per_eV_per_atom": 0.31, "unenhanced_sommerfeld_coefficient_mJ_per_K2_per_mol_of_atoms": 0.73, "density_g_per_cm3": 12.0, "volume_Å3_per_atom": 15.94, "magnetic_order": "none", "formation_energy_with_spin_orbit_eV_per_atom": -0.884, "band_gap_with_spin_orbit_eV": 0.0, "states_at_fermi_level_with_spin_orbit_per_eV_per_atom": 0.29, "dimensions_of_bonding": 3, "is_polar": false, "nearest_neighbours_Å": {"Sc–Ir": 2.71, "Mg–Ir": 2.75}, "neighbours": {"Sc": "8 Ir (2 at 2.71, 4 at 2.75 and 2 at 2.77 Å), 2 Mg at 3.13 Å and 4 Sc (2 at 3.20 and 2 at 3.22 Å)", "Mg": "8 Ir at 2.75 Å, 4 Sc at 3.13 Å and 2 Mg at 3.20 Å", "Ir1": "4 Sc at 2.71 Å, 4 Mg at 2.75 Å and 6 Ir (4 at 3.16 and 2 at 3.20 Å)", "Ir2": "2 Mg at 2.75 Å, 6 Sc (4 at 2.75 and 2 at 2.77 Å) and 6 Ir (2 at 3.15, 2 at 3.16 and 2 at 3.20 Å)"}, "lowest_mixture_of_other_formulas": [{"formula": "Sc3MgIr4", "space_group": "R-3m", "share_of_atoms": 0.889, "formation_energy_eV_per_atom": -0.961, "structure_is_from": "Alexandria"}, {"formula": "MgIr", "space_group": "Cmce", "share_of_atoms": 0.111, "formation_energy_eV_per_atom": -0.401, "structure_is_from": "the Materials Project"}], "energy_above_that_mixture_meV_per_atom": 0}, "notes_on_the_results": {"notes": ["The relaxed crystal is itself among the listed phases, one from Alexandria.", "No lower state came from starting with parallel spins."]}, "run_times": {"relaxation_and_ground_state": ["The learned potential PET-MAD, first guess at the structure, which DFT may not use (6 atoms): 10 s on 4 vCPUs (AMD EPYC).", "Our DFT code, r²SCAN single point, 5 runs (6 atoms): from 4 s (336 k-points, light settings) to 24 s (936 k-points) on 4 vCPUs, summing to 56 s.", "Our DFT code, r²SCAN relaxation, 2 runs (6 atoms, 4 steps): 12 s (384 k-points) and 21 s (936 k-points) on 4 vCPUs (Intel Xeon 6975P-C).", "Our DFT code, r²SCAN single point with band energies (6 atoms, 432 k-points, bands at 359 k-points): 6 s on 16 vCPUs (AMD EPYC).", "Our DFT code, r²SCAN single point with density of states (6 atoms, 243 k-points, 1,944-point k-mesh for the density of states): 10 s on 4 vCPUs (AMD EPYC 9R45).", "Our DFT code, r²SCAN+SOC single point with density of states (6 atoms, 243 k-points, 1,944-point k-mesh for the density of states): 20 s on 16 vCPUs (Intel Xeon).", "Together these used 14 vCPU-minutes."]}}